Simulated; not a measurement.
{"formula": "Pd2HfF8", "space_group": "C2/m", "property": "electronic permittivity and Born charges", "method": {"name": "HSE06 perturbation theory, with the ions held, on the structure from r²SCAN, in its magnetic order and averaged over that order's domains", "program": "dft", "known_error": "In our tests of HSE06 on 15 magnetic insulators, beside four in which it gave no value or didn't finish, the electronic permittivity was typically 6% from the measured one, and no crystal's mean error was much over 10%, except in two compounds of Eu, whose values were 20 and 51% too high, but no tested crystal had a moment on a 4d or 5d metal."}, "notes": ["The indices and the reflectance, at normal incidence, hold well below the gap and above the vibrations, and the polarisability is by Clausius and Mossotti's relation. A single permittivity is a mean over directions, and the single index and the reflectance follow from the mean electronic permittivity. The principal indices are listed lowest first, and the birefringence is their spread.", "Tensors have x along a and y in the plane of a and b, and a Born tensor is that of the atom at its site's listed position, with a row for each direction of the field. An element's sites are numbered in the structure's order.", "The structure's stability wasn't tested in HSE06.", "The values leave out spin–orbit coupling.", "The remaining notes are on the crystal's structure and ground state.", "r²SCAN can choose the wrong magnetic order, or give one to a crystal that really has none."], "caution": "The crystal's structure or ground state is in some doubt; see the notes after the results.", "structure": {"cell": {"a": 9.631, "b": 7.233, "c": 4.443, "beta": 96.59}, "sites": [["Pd", "4i", 0.377, 0, 0.7351], ["Hf", "2a", 0, 0, 0], ["F", "4i", 0.1534, 0, 0.7352], ["F", "4i", 0.3969, 0, 0.2407], ["F", "8j", 0.1057, 0.2013, 0.2388]], "relaxed_in": "r²SCAN", "starting_structure": "a calculated one from the Alexandria database"}, "values": {"electronic_permittivity": 2.77, "refractive_index": 1.66, "principal_refractive_indices": [1.609, 1.622, 1.757], "birefringence": 0.148, "reflectance_below_the_gap": 0.062, "electronic_polarisability_Å3_per_formula_unit": 13.6, "electronic_permittivity_tensor": [[2.63, 0, -0.14], [0, 2.63, 0], [-0.14, 0, 3.04]], "born_charges_e": [{"site": "Pd", "mean": 2.51, "tensor": [[2.46, 0, -0.16], [0, 2.45, 0], [-0.27, 0, 2.61]]}, {"site": "Hf", "mean": 4.99, "tensor": [[5.11, 0, -0.49], [0, 5.57, 0], [0.02, 0, 4.29]]}, {"site": "F1", "mean": -1.29, "tensor": [[-2.34, 0, 0.64], [0, -0.59, 0], [0.49, 0, -0.95]]}, {"site": "F2", "mean": -1.22, "tensor": [[-1.1, 0, 0.17], [0, -0.49, 0], [0.24, 0, -2.07]]}, {"site": "F3", "mean": -1.25, "tensor": [[-0.79, -0.32, -0.2], [-0.49, -2.08, -0.55], [-0.24, -0.41, -0.87]]}]}, "ground_state": {"method": "r²SCAN", "program": "dft", "energy_above_hull_meV_per_atom": 69, "magnetic_order": "antiferromagnetic"}, "notes_on_the_results": {"notes": ["The remaining notes are on the crystal's structure and ground state.", "Without a U, the gap in r²SCAN of a compound with moments on an open d shell can be several times too narrow."]}, "run_times": {"this_property": ["HSE06 single point (22 atoms, 18 k-points, spin-polarised): 58 s on 16 vCPUs (Intel Xeon).", "HSE06 DFPT permittivity and Born charges with their ground state (22 atoms, 18 k-points, further k-points of its own for the field's response, spin-polarised): 20 min on 32 vCPUs (Intel Xeon).", "Together these used 11 vCPU-hours."]}}